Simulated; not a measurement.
{"formula": "Be2B", "space_group": "Fm-3m", "property": "the elastic constants, and the bulk, shear and Young's moduli", "method": {"name": "small strains, starting from the crystal as relaxed in r²SCAN+D4", "program": "our DFT code", "run_in": "r²SCAN+D4", "as_run": ["Our DFT code strained the relaxed crystal, in r²SCAN+D4."], "in_general": "The cell is strained slightly along each independent direction, its atoms are relaxed, and the elastic constants are read from the stresses, in the ground state's own method and magnetic order. The moduli are Hill's means for a dense polycrystal at 0 K. They say how a perfect crystal gives at first, and nothing of when it yields or breaks. Our DFT code, VASP or ABINIT gives the forces and stresses, and our own scripts fit the constants to them. Outside our DFT code they also relax the atoms, and they correct VASP's stress for its cutoff."}, "notes": ["Our DFT code strained the relaxed crystal, in r²SCAN+D4."], "values": {"bulk_modulus_in_GPa": 150, "shear_modulus_in_GPa": 121, "Young's_modulus_in_GPa": 287}, "structure": {"cell": {"a": 4.557}, "sites": [["Be", "8c", 0.25, 0.25, 0.25], ["B", "4a", 0, 0, 0]], "relaxed_in": "r²SCAN+D4", "starting_structure": "a measured one from the Crystallography Open Database"}, "notes_on_the_results": {"notes": ["Elastic constants in GPa (atoms relaxed under strains of about 2%): C₁₁ = 274, C₁₂ = 87.9, C₄₄ = 145.", "A polycrystal, by Hill's mean: bulk modulus 150 GPa, shear modulus 121 GPa, Young's modulus 287 GPa, Poisson's ratio 0.18.", "A scan of these strained cells with the program dftd4 found no sharp step in D4."]}, "run_times": {"this_calculation": ["Our DFT code, r²SCAN+D4 relaxation in a fixed cell for the elastic constants, 2 runs (3 atoms, 23×23×23 k-mesh, 3 steps): 12 s each on 16 vCPUs (Intel Xeon).", "Our DFT code, r²SCAN+D4 relaxation in a fixed cell for the elastic constants (3 atoms, 23×23×23 k-mesh, 1 step): 4 s on 4 vCPUs (Intel Xeon).", "dftd4, D4 dispersion coefficients under strain (3 atoms): 2 s on 4 vCPUs (AMD EPYC).", "Together these used 6.8 vCPU-minutes."]}}